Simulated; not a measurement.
{"formula": "Sr2SiO4", "space_group": "P2_1/c", "property": "point defect", "of": {"defect": "interstitial O"}, "method": {"name": "DD-RSH-CAM supercell at one k-point, with the atoms relaxed from where r²SCAN left them after a search in PBEsol, and corrected for its size, with r²SCAN's changes of energy in a larger supercell of 252 atoms", "program": "VASP 6.6.1, with our DFT code for the band gap and the permittivities, and pydefect 0.10.1 for the correction", "known_error": "This sort of defect wasn't checked systematically, but donors' levels deeper than 0.1 eV were 0.4 eV from measured ones on average, and anion vacancies' 0.2 eV; those tests had no larger supercell and no relaxation in the hybrid."}, "notes": ["Charges from +2 to −2 were calculated, in a supercell of 112 atoms whose images lie 12.1 Å apart. There, at one mean-value k-point, away from Γ, VASP relaxed 62 defect structures with PBEsol, and then, with r²SCAN, the best at each charge that the defect held. A relaxation stops, often at its first step in the second functional, once it is predicted to gain under 4 meV more in the first or 8 meV in the second, and that gain is counted. One that runs out of steps may have up to 50 meV left. The size correction (after Kumagai and Oba) uses a static permittivity of 9.8 to 14.8 by axis.", "Only its likeliest places were calculated, so a lower one may have been missed.", "The remaining notes are on the crystal's structure and ground state.", "The gap in r²SCAN is typically 20 to 30% too narrow, by our tests."], "caution": "Some of these results are doubtful; see the notes after them.", "structure": {"cell": {"a": 5.672, "b": 7.089, "c": 11.007, "beta": 117.84}, "sites": [["Sr", "4e", 0.0296, 0.0004, 0.3026], ["Sr", "4e", 0.3135, 0.1579, 0.0767], ["Si", "4e", 0.3394, 0.7212, 0.0812], ["O", "4e", 0.155, 0.6773, 0.6411], ["O", "4e", 0.2428, 0.6817, 0.4291], ["O", "4e", 0.2908, 0.0042, 0.5699], ["O", "4e", 0.3459, 0.2307, 0.8222]], "relaxed_in": "r²SCAN", "starting_structure": "a calculated one from the Materials Project"}, "values": {"stable_charges": null, "transition_levels": null}, "ground_state": {"method": "r²SCAN", "program": "our DFT code", "energy_above_hull_meV_per_atom": 0, "magnetic_order": "none"}, "notes_on_the_results": {"notes": ["VASP then relaxed the perfect cell and five of the defect's structures in DD-RSH-CAM, on the same lattice. The perfect cell's atoms moved by up to 0.06 Å, which gained 0.47 eV, and the defect's structures were given the same moves beforehand. The valence-band top is the perfect cell's highest level, moved by r²SCAN's step from its k-point to the true top. The gap of 8.29 eV is DD-RSH-CAM's by our DFT code on r²SCAN's structure, less the 0.02 eV by which relaxing narrowed it at the cell's k-point. DD-RSH-CAM's share of exact exchange falls from 100% at short range to 33% at long range, which is the inverse of the crystal's electronic permittivity, and is half way between at 0.3 Å.", "With r²SCAN, VASP also relaxed the states that are stable or nearly so in a larger supercell, of 252 atoms whose images lie 15.3 Å apart, and corrected them likewise. That changed their energies by −0.12 eV at +2, −0.05 eV at +1, −0.02 eV at 0, 0.00 eV at −1 and +0.05 eV at −2. DD-RSH-CAM wasn't run in that cell, and its energies at those charges are given the same changes.", "Its levels in DD-RSH-CAM aren't settled, since not every run finished soundly.", "Counting from the valence-band top, the study from r²SCAN's energies, in HSE06's gap of 6.3 eV, has (+2/+1) at 0.27 eV; (+1/0) at 0.93 eV; (0/−1) at 2.82 eV; (−1/−2) at 2.94 eV. That puts (+2/+1) 6.07 eV, (+1/0) 5.41 eV, (0/−1) 3.51 eV and (−1/−2) 3.39 eV below HSE06's conduction-band bottom. Not all of that study's levels are settled.", "These further numbers aren't settled. By DD-RSH-CAM's own states, at +1, 0, −1 and −2, (+1/0) lies 1.93 eV above the valence-band top, and (0/−2) lies 3.92 eV below the conduction-band bottom."]}, "run_times": {"this_property": ["Our DFT code, r²SCAN DFPT permittivity and Born charges with their ground state (28 atoms, 24 k-points, further k-points of its own for the field's response): 14 s on 16 vCPUs (AMD EPYC).", "Our DFT code, RPA@r²SCAN dielectric matrix at one q-point with its ground state (28 atoms, 2 k-points, 1,633 empty bands, 150 eV screening cutoff): 58 s on 16 vCPUs (AMD EPYC).", "Our DFT code, DD-RSH-CAM single point (28 atoms, 18 k-points): 85 s on 16 vCPUs (AMD EPYC).", "Our DFT code, DD-RSH-CAM's screened stand-in single point with band energies (28 atoms, 18 k-points, bands at 6 k-points): 3.3 min on 16 vCPUs (AMD EPYC).", "Our DFT code, r²SCAN single point (28 atoms, 24 k-points): 17 s on 4 vCPUs (AMD EPYC).", "Our DFT code, HSE06 single point with band energies (28 atoms, 18 k-points, bands at 6 k-points): 2.5 min on 16 vCPUs (AMD EPYC).", "Our DFT code, r²SCAN single point with band energies (28 atoms, 48 k-points, bands at 4 k-points): 12 s on 16 vCPUs (AMD EPYC).", "Our DFT code, r²SCAN DFPT Γ-point phonons, permittivity and Born charges with their ground state (28 atoms, 24 k-points, further k-points of its own for the field's response): 69 s on 16 vCPUs (AMD EPYC).", "pydefect, finite-size charge corrections, 52 runs: 2 to 4 s each on 4 vCPUs, summing to 2.0 min.", "Its runs, timed or not, include those on the perfect crystal, and the semilocal search for the defect's structures."]}}